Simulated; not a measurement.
{"formula": "Ti3Mo2Co", "space_group": "P4/mmm", "property": "relaxed structure and formation energy", "method": {"name": "r²SCAN", "program": "dft", "known_error": "On magnetic metals in our tests, it missed measured formation enthalpies by 0.08 eV per atom and volumes by 2% on average. Its competing phases and elements may have used any of our builds. Put on one zero, their energies agreed within 0.13 meV per atom in nine of ten, but about one magnetic run in fifty ended in another state."}, "notes": ["A learned potential took the relaxation's first steps, and DFT finished it. No distortion of lower symmetry was looked for, except any that an order of spins or orbitals brings, so the crystal may be unstable against one.", "The hull is built from a list of measured and predicted phases of these elements, in the same method. Most of those were relaxed by a learned potential and then loosely by DFT, which in a few left the potential's cell as it was.", "In our tests the cohesive energies of 22 transition metals missed by 0.4 eV per atom on average, and a compound carries its elements' errors in proportion.", "The states at the Fermi level are averaged over about 0.1 eV.", "A label such as Ti1 counts that element's sites, in the structure's order.", "The formation energy is relative to ω-Ti (lower in r²SCAN than its usual form), bcc Mo and ferromagnetic fcc Co (lower in r²SCAN than its usual form).", "Our list of phases has no other structure of this formula, so none was compared.", "r²SCAN puts the magnetic metals Cr, Fe and Co too low in energy beside many of their compounds, so one that has been made can seem unstable, most of all where that element is among its competing phases. In our tests, the formation energies of CoSb, Co₂P, Zr₂Co, HfCo₂, FeGe, FeSi and Cr₃Si lay about 0.1 to 0.2 eV per atom above measured ones, but those of Pt's alloys with Cr or Fe (CrPt₃, FePt, FePt₃ and Fe₃Pt) lay about as far below.", "r²SCAN can give a metal moments that are too large, or that the real one lacks, and can choose the wrong order."], "caution": "Some of these results are doubtful; see the notes after them.", "values": {"formation_energy_eV_per_atom": -0.143, "energy_above_hull_meV_per_atom": 72, "cohesive_energy_eV_per_atom": 5.15, "band_gap_eV": 0.0, "states_at_fermi_level_per_eV_per_atom": 1.0, "unenhanced_sommerfeld_coefficient_mJ_per_K2_per_mol_of_atoms": 2.35, "density_g_per_cm3": 7.31, "volume_Å3_per_atom": 14.93, "magnetic_order": "ferrimagnetic", "kind_of_order_is_decided_in_this_method": false, "net_moment_μB_per_formula_unit": 0.22, "dimensions_of_bonding": 3, "is_polar": false, "nearest_neighbours_Å": {"Ti–Co": 2.64, "Ti–Mo": 2.71}, "neighbours": {"Ti1": "8 Mo at 2.71 Å and 6 Ti (4 at 3.10 and 2 at 3.20 Å)", "Ti2": "4 Co at 2.64 Å, 4 Mo at 2.71 Å and 6 Ti (1 at 2.95, 4 at 3.10 and 1 at 3.20 Å)", "Mo": "8 Ti at 2.71 Å, 1 Co at 3.07 Å and 5 Mo (4 at 3.10 and 1 at 3.20 Å)", "Co": "8 Ti at 2.64 Å, 2 Mo at 3.07 Å and 4 Co at 3.10 Å"}, "lowest_mixture_of_other_formulas": [{"formula": "Ti3Mo2", "space_group": "R-3m", "share_of_atoms": 0.417, "formation_energy_eV_per_atom": -0.101, "structure_is_by_analogy": true}, {"formula": "TiCo", "space_group": "Pm-3m", "share_of_atoms": 0.333, "formation_energy_eV_per_atom": -0.408, "structure_is_from": "the Materials Project"}, {"formula": "TiMo2", "space_group": "I4/mmm", "share_of_atoms": 0.25, "formation_energy_eV_per_atom": -0.147, "structure_is_from": "OQMD"}], "energy_above_that_mixture_meV_per_atom": 72}, "structure": {"cell": {"a": 3.095, "c": 9.352}, "sites": [["Ti", "1a", 0, 0, 0], ["Ti", "2g", 0, 0, 0.3422], ["Mo", "2h", 0.5, 0.5, 0.1712], ["Co", "1d", 0.5, 0.5, 0.5]], "relaxed_in": "r²SCAN", "before_relaxation": {"source": "a calculated one from the Alexandria database", "space_group": "P4/mmm", "cell": {"a": 3.102, "c": 9.343}, "sites": [["Ti", "1a", 0, 0, 0], ["Ti", "2g", 0, 0, 0.3427], ["Mo", "2h", 0.5, 0.5, 0.1718], ["Co", "1d", 0.5, 0.5, 0.5]]}}, "notes_on_the_results": {"notes": ["The magnetic order is undecided, since the lowest states are too close to rank with confidence."]}, "run_times": {"relaxation_and_ground_state": ["The learned potential PET-OMat, first guess at the structure, which DFT may not use (6 atoms): 9 s on 4 vCPUs (AMD EPYC).", "r²SCAN single point, 11 runs: from 4 s (6 atoms, 128 k-points, spin-polarised) to 15 s (12 atoms, 192 k-points, spin-polarised, light settings) on 4 vCPUs (AMD EPYC), summing to 1.8 min.", "r²SCAN single point, 3 runs (spin-polarised): from 18 s to 34 s (both of those: 24 atoms, 96 k-points, light settings) on 16 vCPUs, summing to 72 s.", "r²SCAN relaxation (6 atoms, 432 k-points, spin-polarised, 6 steps): 10 s on 16 vCPUs (Intel Xeon).", "r²SCAN single point with band energies (6 atoms, 968 k-points, bands at 234 k-points, spin-polarised): 15 s on 16 vCPUs (Intel Xeon).", "Together these used 34 vCPU-minutes."]}}